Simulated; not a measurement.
{"film": "amorphous In–Ga–Zn oxide (In:Ga:Zn = 1:4:1)", "defect": "an oxygen vacancy", "method": "Plane-wave PAW DFT in VASP 6.6.1, with the potentials In_d, Ga_d_GW, Zn, O and H, at 450 eV, in a periodic amorphous cell of about 72 metal atoms, made self-consistent at the one k-point (¼, ¼, ¼). Each run begins with a rough one in PBEsol, which in a charged cell gives a BRMIX warning, as it starts from neutral atoms. Every run is a single point at a structure that r²SCAN relaxed in our DFT code, in a cell that a learned potential had quenched. A defect's structure is a minimum from a search about one site. It needn't be the lowest there, nor its charge the stable one. The cell has one defect for about 100 O, and a uniform background cancels any charge. Its O are matched to the perfect film's by the least movement, which also names any vacant site, and a distance from the defect is from the nearest of that site and its H. The O K edge is the absorption of X-rays by one O's 1s electron, in the dipole approximation, as the mean of three polarisations. The cell is made self-consistent, without spin, with a whole 1s electron or half of one taken from that O and from the cell, in the meta-GGA r²SCAN or LAK. With that density held, the empty levels are found at four special k-points. A line's energy is its level, plus the cost in total energy of the whole hole in the same functional, plus one constant for each method, which puts crystalline ZnO's highest peak at 537.6 eV, the median of seven published spectra, which span 1.1 eV. Lines are Gaussians, 1 eV wide at half height, and there are no vibrations or excitations of a second electron. Everything is for 528 to 548 eV. The edge is where the cross-section first reaches 0.25 Mb, the mean energy is weighted by it, and a peak is a maximum that stands out by 3% of the highest. An initial-state shift is the depth of r²SCAN's 1s level with no hole, less the mean in the perfect cell. For that, the levels of the half of the atoms that lie furthest from the defect are aligned with the perfect cell's. The O is the hydroxyl's, or at a vacancy the one within 4 Å whose level the vacancy changes most, up or down. It's compared with the O at the same site of the perfect film. A film's spectrum would be the mean over all its O. In, Ga and Zn count as bonded to O within 2.65, 2.35 and 2.5 Å, and to H within 2.45, 2.2 and 2.25, and H to O within 1.3.", "film's_making": "The film is modelled by 8 cubic, periodic and stoichiometric cells of 174 atoms, with no surface and no hydrogen of their own. A learned potential cooled each from a melt, at 10 K/ps from 1,900 to 700 K, at no pressure. r²SCAN relaxed the cells to zero pressure, though a cube keeps a shear stress of about 1 GPa, and aged them: it put a vacancy (neutral, and +2) or a proton at each O, or a hydride beside each metal atom, relaxed, undid that and relaxed again, and kept any form that was over 0.04 eV lower with no O–O or metal–metal bond. A wider search can still find lower ones. A sputtered or ALD film isn't made so, and its structure may differ.", "known_errors": "At three sites in r²SCAN with a whole hole, a 3×3×3 mesh in place of the four k-points changed the cross-section by 1% on average, and moved the edge and peaks by at most 0.1 eV, though a faint peak can come or go. No larger cell was tried, and no second code has repeated a spectrum.", "lab_check": "Six measured peaks of crystalline β-Ga₂O₃, In₂O₃ and Mg(OH)₂ were compared with our nearest ones. On the scale that we had fixed beforehand, from the highest peaks of ZnO and MgO, r²SCAN's with a whole hole were 1.0 eV off on average, or 30% of the peaks' spacing, which misses our bar of 15%. That matched different peaks of MgO, so after seeing the spectra we set the scale here on ZnO alone. On it the miss is 0.5 eV (15%) with a whole hole in either functional, which is no fresh test. Half a hole does as well on the oxides, but gives no separate first peak in the hydroxide. The heights weren't checked, and we found no measured spectrum of a film like these or of a defect.", "series": "O K edges: oxygen vacancies in amorphous In–Ga–Zn oxide (In:Ga:Zn = 1:4:1)", "cell": {"name": "cell 8, site 73", "atoms_with_no_defect": "In12 Ga48 Zn12 O102", "side_Å": 12.8, "film's_density_g/cm³": 5.53}, "charge": "0", "metals_about_the_vacant_site_in_the_perfect_film": "InGa2", "atoms_within_4_Å_of_the_defect_or_described_below,_by_their_numbers_in_this_cell,_xyz_in_Å": "the vacant site: 0.00 0.00 0.00; Ga 43: -1.31 -0.18 0.26; In 8: 1.06 -0.45 -1.57; Ga 32: 1.36 1.06 1.04; O 79: 1.42 1.96 -0.64; O 114: 2.44 -0.42 0.57; O 128: -1.94 0.96 1.71; O 115: 0.76 0.45 2.64; O 138: -2.58 0.50 -0.95; O 100: -2.06 -1.97 0.08; O 163: -0.69 -0.92 -2.78; Zn 65: 1.82 -2.09 1.80; Ga 35: -1.89 0.45 -2.73; O 151: 0.12 -2.94 1.71; O 80: 2.09 -2.30 -1.52; Ga 50: -0.89 -3.42 0.30; O 167: -0.97 2.02 -2.77; In 4: -0.08 3.34 -1.28; O 139: 2.25 0.57 -2.94; O 97: -1.88 3.29 -0.15; O 131: 2.64 2.32 1.51; Ga 15: -2.91 2.38 1.08; In 3: -1.16 0.81 3.69; O 156: -0.29 -3.70 -1.43; O 78: -1.70 -1.22 3.41", "O": "atom 79", "is": "the most changed O within 4 Å", "neighbours_(and_how_many_O_each_metal_has)": "Ga at 1.90 Å (4 O), Ga at 1.99 Å (5 O), In at 2.14 Å (6 O), In at 2.60 Å (5 O)", "from_the_defect_Å": 2.51, "in_the_perfect_film": "Ga at 1.91 Å (5 O), Ga at 1.97 Å (5 O), In at 2.12 Å (6 O)", "moved_from_there_Å": 0.14, "initial-state_shift_in_r²SCAN_eV": 0.33, "of_which_the_change_from_the_perfect_film_eV": 0.55, "absorption_in_the_perfect_film": {"cross-section_in_Mb_at_every_0.5_eV_from_528_eV": {"r²SCAN, whole hole": "0.00 0.00 0.00 0.00 0.00 0.00 0.02 0.06 0.17 0.41 0.84 1.24 1.34 1.08 0.74 0.57 0.59 0.61 0.59 0.59 0.59 0.57 0.56 0.56 0.54 0.53 0.54 0.59 0.61 0.57 0.48 0.42 0.41 0.41 0.44 0.45 0.43 0.41 0.38 0.35 0.33", "r²SCAN, half a hole": "0.00 0.00 0.00 0.00 0.00 0.01 0.04 0.09 0.20 0.42 0.72 0.98 1.24 1.24 0.99 0.79 0.72 0.74 0.74 0.75 0.75 0.69 0.65 0.63 0.60 0.58 0.67 0.79 0.78 0.67 0.55 0.51 0.50 0.52 0.52 0.49 0.49 0.47 0.43 0.40 0.37", "LAK, whole hole": "0.00 0.00 0.00 0.00 0.00 0.01 0.03 0.08 0.20 0.46 0.89 1.21 1.23 0.98 0.69 0.57 0.60 0.59 0.56 0.56 0.55 0.53 0.53 0.54 0.53 0.51 0.52 0.57 0.59 0.56 0.49 0.42 0.41 0.41 0.44 0.44 0.41 0.39 0.36 0.34 0.32"}, "peaks_in_eV_(and_Mb)": {"r²SCAN, whole hole": "533.9 (1.35), 536.4 (0.61), 541.8 (0.61), 545.3 (0.45)", "r²SCAN, half a hole": "534.2 (1.29), 537.8 (0.76), 541.7 (0.80)", "LAK, whole hole": "533.8 (1.26), 541.8 (0.59)"}, "edge_eV": {"r²SCAN, whole hole": 532.21, "r²SCAN, half a hole": 532.15, "LAK, whole hole": 532.12}, "mean_energy_eV": {"r²SCAN, whole hole": 538.8, "r²SCAN, half a hole": 539.02, "LAK, whole hole": 538.78}}, "absorption_with_the_defect": {"cross-section_in_Mb_at_every_0.5_eV_from_528_eV": {"r²SCAN, whole hole": "0.00 0.00 0.00 0.00 0.00 0.00 0.03 0.17 0.45 0.56 0.83 1.31 1.25 0.89 0.68 0.61 0.58 0.55 0.52 0.54 0.52 0.50 0.53 0.55 0.55 0.53 0.51 0.53 0.62 0.63 0.53 0.45 0.46 0.44 0.42 0.44 0.43 0.41 0.37 0.32 0.29", "r²SCAN, half a hole": "0.00 0.00 0.00 0.00 0.00 0.02 0.08 0.27 0.50 0.58 0.78 1.08 1.27 1.17 0.97 0.82 0.70 0.64 0.67 0.67 0.63 0.63 0.62 0.62 0.61 0.58 0.56 0.66 0.79 0.74 0.61 0.56 0.55 0.54 0.53 0.50 0.51 0.48 0.41 0.35 0.32", "LAK, whole hole": "0.00 0.00 0.00 0.00 0.00 0.00 0.04 0.23 0.48 0.53 0.83 1.28 1.17 0.84 0.66 0.58 0.56 0.51 0.48 0.52 0.50 0.47 0.50 0.54 0.54 0.50 0.49 0.51 0.58 0.61 0.53 0.46 0.45 0.43 0.42 0.44 0.42 0.40 0.36 0.31 0.28"}, "peaks_in_eV_(and_Mb)": {"r²SCAN, whole hole": "533.7 (1.36), 539.7 (0.56), 542.3 (0.64)", "r²SCAN, half a hole": "534.1 (1.27), 537.2 (0.68), 542.1 (0.80)", "LAK, whole hole": "533.6 (1.31), 537.6 (0.52), 539.7 (0.54), 542.4 (0.62)"}, "edge_eV": {"r²SCAN, whole hole": 531.64, "r²SCAN, half a hole": 531.46, "LAK, whole hole": 531.53}, "mean_energy_eV": {"r²SCAN, whole hole": 538.69, "r²SCAN, half a hole": 538.8, "LAK, whole hole": 538.67}}, "change_from_the_perfect_film_eV": {"edge": {"r²SCAN, whole hole": -0.57, "r²SCAN, half a hole": -0.69, "LAK, whole hole": -0.59}, "mean energy": {"r²SCAN, whole hole": -0.11, "r²SCAN, half a hole": -0.22, "LAK, whole hole": -0.11}}, "run_times": ["r²SCAN ground state, with core levels and field gradients, in VASP, 2 runs (173 to 174 atoms): 799 to 921 s each on 16 vCPUs (AMD EPYC).", "r²SCAN single point with a core hole, and its absorption at that density, in VASP, 2 runs (173 to 174 atoms): 2,199 to 2,629 s each on 16 vCPUs (AMD EPYC).", "r²SCAN single point with half a core hole, and its absorption at that density, in VASP, 2 runs (173 to 174 atoms): 2,601 to 2,930 s each on 16 vCPUs (AMD EPYC).", "LAK single point with a core hole, and its absorption at that density, in VASP, 2 runs (173 to 174 atoms): 2,812 to 4,249 s each on 16 vCPUs (AMD EPYC).", "LAK ground state, with core levels and field gradients, in VASP, 2 runs (173 to 174 atoms): 849 to 886 s each on 16 vCPUs (AMD EPYC)."]}